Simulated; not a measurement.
{"formula": "Ba7Pt(BO3)6", "space_group": "R-3", "property": "spin–orbit splittings at the band edges", "method": {"name": "r²SCAN with spin–orbit coupling", "program": "dft", "known_error": "In our tests on 11 semiconductors with no atom heavier than tellurium, r²SCAN's split-off energies were typically 5% under the measured ones (in Carrier and Wei, arXiv:cond-mat/0403409), while its gaps are usually too narrow, and its spin splittings have had only one test against measurement (Sakano et al., arXiv:1205.3005)."}, "notes": ["The bands, and so the gap, were made self-consistent with spin–orbit coupling, with no atom moved.", "The crystal has an inversion, which with time reversal keeps every level twofold, so no band's spins are split.", "Coordinates of k are in the reciprocal axes of the conventional cell.", "The remaining notes are on the crystal's structure and ground state.", "In our tests on compounds of Rh, Ir, Pd, Pt or Au with oxygen or a halogen, the gap in r²SCAN was typically 30 to 50% narrower than HSE06's, which may itself be too wide.", "With spin–orbit coupling a gap in r²SCAN is usually too narrow, so it needn't be nearer the real one than the gap without."], "caution": "Some of these results are doubtful; see the notes after them.", "values": {"r²SCAN_gap_without_the_coupling_eV": 3.03, "r²SCAN_gap_with_the_coupling_eV": 2.91, "valence_top_at": "near k = (0.04, 0, 0.42)", "conduction_bottom_at": "Γ", "valence_spin_splitting_meV": 0, "valence_spin_splitting_coefficient_α_eV_Å": 0, "conduction_spin_splitting_meV": 0, "conduction_spin_splitting_coefficient_α_eV_Å": 0}, "structure": {"cell": {"a": 13.09, "c": 9.503}, "sites": [["Ba", "3a", 0, 0, 0], ["Ba", "18f", 0.0347, 0.4668, 0.2995], ["Pt", "3b", 0, 0, 0.5], ["B", "18f", 0.0561, 0.1879, 0.2555], ["O", "18f", 0.0092, 0.2536, 0.2048], ["O", "18f", 0.0261, 0.1481, 0.3964], ["O", "18f", 0.0346, 0.8668, 0.1809]], "relaxed_in": "r²SCAN", "starting_structure": "a guess, made by putting other elements into another crystal's structure, and relaxing or resizing it with learned potentials"}, "ground_state": {"method": "r²SCAN", "program": "dft", "energy_above_hull_meV_per_atom": 0, "magnetic_order": "none"}, "notes_on_the_results": {"notes": ["Without the coupling, the valence edge at the zone-boundary point k = (0.5, 0, 0.5) has three levels within 171 meV. With it, the second pair of levels there lies 257 meV lower than the first, and the third 326 meV lower. The closest fit to one threefold level has a split-off energy of 267 meV, with the reverse of the coupling's sign in p orbitals. That doesn't count as a value, since without the coupling another level lies only 47 meV beyond them, and may be among those pairs.", "Without the coupling, the conduction edge isn't a threefold level that lies clear of the other bands, so it gets no split-off energy."]}, "run_times": {"this_property": ["r²SCAN+SOC single point with band energies (32 atoms, 3×3×3 k-mesh, with a search for the band edges over many further k-points): 26 s on 16 vCPUs (AMD EPYC)."]}}